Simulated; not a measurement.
{"formula": "Rb4NpPu3Te8", "space_group": "R-3m", "property": "band gap", "method": {"name": "HSE06, without phonons or spin–orbit coupling", "program": "dft", "known_error": "We have no test on such magnets, and in our tests on four magnetic dioxides of actinides HSE06 missed the measured gap by 0.3 eV on average."}, "notes": ["Whether the gap is direct is left open, since the calculated cell is nearly 4 copies of a smaller one, whose bands it folds together.", "HSE06 with spin–orbit coupling isn't set up here for magnets.", "The remaining notes are on the crystal's structure and ground state.", "A partly filled 5f shell has several states in r²SCAN, and a calculation can end in one that is up to 0.1 eV per atom above the lowest, with another gap and another ranking of the magnetic orders.", "The ground state's moments on neptunium and plutonium are the spins alone, without the orbital moments that spin–orbit coupling brings. The real moments on neptunium and plutonium, and their order, may be quite different, or they may vanish.", "Spin–orbit coupling, which is left out, splits the 5f bands of neptunium and plutonium, and may change the band gap markedly.", "r²SCAN+rVV10 can choose the wrong magnetic order, or give one to a crystal that really has none."], "caution": "The crystal's structure or ground state is in some doubt; see the notes after the results.", "values": {"band_gap_eV": 1.81, "gap_type": null, "least_direct_gap_eV": null, "band_gap_with_spin_orbit_eV": null}, "structure": {"cell": {"a": 9.226, "c": 25.13}, "sites": [["Rb", "3a", 0, 0, 0], ["Rb", "9e", 0.5, 0, 0], ["Np", "3b", 0, 0, 0.5], ["Pu", "9d", 0.5, 0, 0.5], ["Te", "6c", 0, 0, 0.2344], ["Te", "18h", 0.1663, 0.8337, 0.5683]], "relaxed_in": "r²SCAN+rVV10", "starting_structure": "a calculated one from the Alexandria database"}, "ground_state": {"method": "r²SCAN+rVV10", "program": "dft", "energy_above_hull_meV_per_atom": 0, "band_gap_eV": 0.64, "magnetic_order": "ferromagnetic", "kind_of_order_is_decided_in_this_method": false}, "notes_on_the_results": {"notes": ["Spin–orbit coupling, which is left out, splits the 5f bands of neptunium and plutonium, and may change this gap markedly.", "The remaining notes are on the crystal's structure and ground state.", "The magnetic order is undecided, since the lowest states are too close to rank with confidence.", "The magnetic order is in doubt, since the runs that ranked the orders may have filled the orbitals differently."]}, "run_times": {"this_property": ["HSE06 single point with band energies (16 atoms, 16 k-points, bands at 4 k-points, spin-polarised): 11 min on 16 vCPUs (Intel Xeon).", "HSE06 single point with band energies (16 atoms, 16 k-points, bands at 4 k-points, spin-polarised): 8.5 min on 32 vCPUs (Intel Xeon).", "PBEsol+U single point, 2 runs (16 atoms, 9 k-points, spin-polarised): 28 s to 1.8 min each on 4 vCPUs (Intel Xeon).", "PBEsol+U search for the lowest filling of the orbitals (16 atoms, 9 k-points, spin-polarised, light settings): 7.1 min on 4 vCPUs (Intel Xeon).", "Together these used 8.1 vCPU-hours."]}}